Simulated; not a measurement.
{"formula": "UZrN2", "space_group": "R-3m", "property": "relaxed structure and formation energy", "method": {"name": "r²SCAN", "program": "dft", "known_error": "On compounds of Pa to Cm in our tests, with or without rVV10, it missed over 50 measured formation enthalpies by 0.07 to 0.08 eV per atom and 147 volumes by 2.2% on average. Its competing phases and elements may have used any of our builds. Put on one zero, their energies agreed within 0.13 meV per atom in nine of ten, but about one magnetic run in fifty ended in another state."}, "notes": ["A learned potential took the relaxation's first steps, and DFT finished it. No distortion of lower symmetry was looked for, except any that an order of spins or orbitals brings, so the crystal may be unstable against one.", "The values with spin–orbit coupling rest on a further run, with no atom moved and the spins started along c. All the others leave it out. With Pa to Cm we haven't tested the coupling's effect on the formation energy against measurement, and it can differ much between functionals and between programs.", "The hull is built from a list of measured and predicted phases of these elements, in the same method. Most of those were relaxed by a learned potential and then loosely by DFT, which in a few left the potential's cell as it was.", "In our tests the cohesive energies of 22 transition metals missed by 0.4 eV per atom on average, and a compound carries its elements' errors in proportion.", "In our tests the cohesive energies of Th to Cm missed by up to 1 eV per atom.", "The states at the Fermi level are averaged over about 0.1 eV.", "The formation energy is relative to α-U, ω-Zr (lower in r²SCAN than its usual form) and N₂ molecules.", "The relaxed crystal is itself among the listed phases, one from the Materials Project.", "A partly filled 5f shell has several states in r²SCAN, and a calculation can end in one that is up to 0.1 eV per atom above the lowest, with another gap and another ranking of the magnetic orders. In our tests, r²SCAN's volumes for metals with moments on uranium ran from 4% too small to 7% too large. In our tests against measurement, r²SCAN bound U₂N₃ too strongly, by 0.12 to 0.15 eV per atom, though it had UN's formation energy right.", "The moments on uranium are the spins alone, without the orbital moment, which opposes the spin and is usually as large or larger. The real moments on uranium, and their order, may be quite different, and in many such metals they vanish.", "Uranium has no stable isotope, so this crystal is radioactive.", "DFT can miss strong correlation in the 5f bands of uranium, so the real states at the Fermi level may be quite different.", "r²SCAN can give a metal moments that are too large, or that the real one lacks, and can choose the wrong order."], "structure": {"cell": {"a": 3.292, "c": 17.063}, "sites": [["U", "3a", 0, 0, 0], ["Zr", "3b", 0, 0, 0.5], ["N", "6c", 0, 0, 0.2418]], "relaxed_in": "r²SCAN", "before_relaxation": {"source": "a calculated one from the Materials Project", "space_group": "R-3m", "cell": {"a": 3.295, "c": 17.027}, "sites": [["U", "3a", 0, 0, 0], ["Zr", "3b", 0, 0, 0.5], ["N", "6c", 0, 0, 0.242]]}}, "values": {"formation_energy_eV_per_atom": -1.786, "energy_above_hull_meV_per_atom": 0, "cohesive_energy_eV_per_atom": 6.97, "band_gap_eV": 0.0, "states_at_fermi_level_per_eV_per_atom": 0.37, "unenhanced_sommerfeld_coefficient_mJ_per_K2_per_mol_of_atoms": 0.88, "density_g_per_cm3": 11.11, "volume_Å3_per_atom": 13.35, "magnetic_order": "ferromagnetic", "kind_of_order_is_decided_in_this_method": true, "net_moment_μB_per_formula_unit": 2.12, "formation_energy_with_spin_orbit_eV_per_atom": -1.797, "band_gap_with_spin_orbit_eV": 0.0, "states_at_fermi_level_with_spin_orbit_per_eV_per_atom": 0.42, "dimensions_of_bonding": 3, "is_polar": false, "nearest_neighbours_Å": {"Zr–N": 2.29, "U–N": 2.46}, "neighbours": {"U": "6 N at 2.46 Å, 6 U at 3.29 Å and 6 Zr at 3.42 Å [UN₆ octahedron, angles 84 to 96°]", "Zr": "6 N at 2.29 Å, 6 Zr at 3.29 Å and 6 U at 3.42 Å [ZrN₆ octahedron]", "N": "3 Zr at 2.29 Å and 3 U at 2.46 Å"}, "lowest_mixture_of_other_formulas": [{"formula": "U5Zr3N8", "space_group": "R-3m", "share_of_atoms": 0.8, "formation_energy_eV_per_atom": -1.711, "structure_is_from": "Alexandria"}, {"formula": "ZrN", "space_group": "P6_3/mmc", "share_of_atoms": 0.2, "formation_energy_eV_per_atom": -1.953, "structure_is_from": "our own calculations"}], "energy_above_that_mixture_meV_per_atom": -27}, "notes_on_the_results": {"notes": ["Through its 6 N, U shares edges with 6 U and 6 Zr, and corners with 6 Zr. Through its 6 N, Zr shares edges with 6 U and 6 Zr, and corners with 6 U.", "The ZrN in the mixture lies 16 meV per atom below a measured form, which is in space group Fm-3m (COD 1538058).", "Learned potentials relaxed some other structures of this formula and put them higher, and DFT didn't calculate them, so one may still be lower. The nearest is in space group I4_1/amd, and is estimated to lie about 50 meV per atom higher."]}, "run_times": {"relaxation_and_ground_state": ["r²SCAN single point, 11 runs: from 3 s (4 atoms, 578 k-points, light settings) to 38 s (16 atoms, 200 k-points, spin-polarised, light settings) on 4 vCPUs, summing to 3.1 min.", "r²SCAN single point, 2 runs (spin-polarised, light settings): 7 s (8 atoms, 392 k-points) and 26 s (16 atoms, 400 k-points) on 16 vCPUs.", "r²SCAN relaxation, 2 runs (spin-polarised): 66 s (4 atoms, 864 k-points, 7 steps) and 2.0 min (8 atoms, 432 k-points, 5 steps) on 4 vCPUs (Intel Xeon 6975P-C).", "r²SCAN relaxation (4 atoms, 4,000 k-points, spin-polarised, 7 steps): 66 s on 16 vCPUs (AMD EPYC).", "r²SCAN relaxation (8 atoms, 378 k-points, spin-polarised, 7 steps): 22 s on one H100 GPU.", "r²SCAN single point with band energies (4 atoms, 4,000 k-points, bands at 396 k-points, spin-polarised): 26 s on 4 vCPUs (Intel Xeon 6975P-C).", "r²SCAN single point with density of states (4 atoms, 2,916 k-points, spin-polarised): 8 s on 16 vCPUs (AMD EPYC).", "r²SCAN+SOC single point with density of states (4 atoms, 2,916 k-points): 20 s on 16 vCPUs (AMD EPYC).", "Together these used 60 vCPU-minutes and 22 s of an H100."]}}